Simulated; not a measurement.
{"formula": "Ni2V2O7", "space_group": "C2/m", "property": "band gap", "method": {"name": "HSE06, without phonons or spin–orbit coupling", "program": "dft", "known_error": "In our tests on 44 magnetic insulators of 3d metals, HSE06 missed the measured gap, mostly an edge of absorption, by 0.7 eV on average, and was usually too wide."}, "notes": ["Whether the gap is direct is judged in the zone of the magnetic cell, which is twice as large as the crystal's primitive cell and folds its bands.", "Excitations within a partly filled d shell can absorb light far below this gap.", "The remaining notes are on the crystal's structure and ground state.", "r²SCAN+U can choose the wrong magnetic order, or give one to a crystal that really has none."], "structure": {"cell": {"a": 6.245, "b": 8.577, "c": 4.94, "beta": 101.1}, "sites": [["Ni", "4g", 0, 0.317, 0], ["V", "4i", 0.249, 0, 0.3936], ["O", "2c", 0, 0, 0.5], ["O", "4i", 0.4181, 0, 0.7247], ["O", "8j", 0.2311, 0.1675, 0.2061]], "relaxed_in": "r²SCAN+U (U = 2.4 eV on Ni and 1 eV on V)", "starting_structure": "a calculated one from the Open Quantum Materials Database"}, "values": {"band_gap_eV": 3.23, "gap_type": "indirect", "least_direct_gap_eV": 3.35, "sizes_of_the_largest_moments_within_atomic_spheres_μB": {"Ni": 1.72}}, "ground_state": {"method": "r²SCAN+U", "program": "dft", "energy_above_hull_meV_per_atom": 51, "band_gap_eV": 2.28, "magnetic_order": "antiferromagnetic"}, "notes_on_the_results": {"notes": ["The remaining notes are on the crystal's structure and ground state.", "The crystal lies 51 meV per atom above another structure of this formula, a measured one (COD 9007601) in space group P2_1/c."]}, "run_times": {"this_property": ["HSE06 single point with band energies (22 atoms, 30 k-points, bands at 9 k-points, spin-polarised): 46 s on 16 vCPUs (AMD EPYC)."]}}